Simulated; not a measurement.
{"reaction": "AlCl2Br → AlCl2 + Br", "what": "Loss of Br from bromodichloroaluminium as a radical, in the gas", "about": "Each species is calculated as one uncharged molecule in vacuum, in its lowest form found, whatever its form in a real solid, liquid or vapour. Molecules are chosen to fill series, and some have never been made.", "series": ["Loss of Br from MCl2Br as a radical, in the gas", "Loss of X from AlCl2X as a radical, in the gas", "Loss of Br from AlBrZ2 as a radical, in the gas"], "method": {"program": "The DFT code, in Gaussian basis sets, with all electrons and scalar relativity (X2C).", "structures": "Shapes, conformers and spins were searched with the learned potential OrbMol-v2. The lowest few of each spin were then relaxed in PBE0-D3(BJ), which also gave the harmonic vibrations. That used x2c-TZVPPall on C and H, and the energies' basis on other atoms.", "energies": "Single points on those structures, each with a search for lower electronic states, in x2c-TZVPPall (quadruple zeta from K on) with added diffuse functions, and with no counterpoise correction. Open shells are unrestricted, and so is a singlet where that lowers it. Each species has the spin that is lowest in ωB97M-V, which is the main method. ωB97M(2) is a double hybrid.", "CCSD(T)": "On restricted Hartree–Fock orbitals, in x2c-TZVPPall, plus MP2's change on going to x2c-QZVPPall with added diffuse functions. Hf to Hg instead have cc-pwCVTZ-PP and cc-pwCVQZ-PP, with core potentials. The valence is correlated, with any shells just under it, and the rest is frozen. It isn't extrapolated to a complete basis.", "thermal_terms": "An ideal gas at 1 bar, of rigid rotors with PBE0-D3(BJ)'s unscaled harmonic vibrations. The entropy of modes under about 100 cm⁻¹ is damped by Grimme's formula. Only one conformer counts, so entropies and free energies of floppy molecules are rough. All the methods share these terms, and the spin–orbit shift.", "charges_and_bond_orders": "Intrinsic charges and spin populations come from the DFT code's own form of intrinsic atomic orbitals, and bond orders are Wiberg–Mayer indices in similar orbitals.", "spin_orbit_coupling": "Only degenerate radicals' first-order lowering is counted, from their PBE0 orbitals, or for a free atom from the DFT code's built-in PBE atom."}, "check_against_measurements": "This reaction counts as unchecked, as the check had too few cases like it. On 36 measured main-group bond enthalpies (nearly all to H, halogens or alkyls, and none of them to Ga or In), ωB97M-V is off by a mean of 10 kJ/mol (3.1%), and passes the marks that were set beforehand.", "check_of_the_search": "Of 139 random reactions that were searched again, with 2.5 times the effort and other random starts, 0 of 263 species and 2 of 32 saddles came out over 4 kJ/mol lower. The largest fall in a barrier was 41 kJ/mol (13%). The reaction enthalpies moved by a mean of 0.1 kJ/mol (0.04%). That leaves out 1 whose repeat hadn't ended.", "products_less_reactants": {"enthalpy_at_298_K_kJ_per_mol": {"ωB97M-V": 410.2, "PBE0-D3(BJ)": 401.5, "r²SCAN-D4": 405.5, "ωB97M(2)": 412.4, "CCSD(T)": 413.9}, "agreement": "The 5 values agree on its sign. They span 12 kJ/mol, or 3% of ωB97M-V's.", "its_parts_kJ_per_mol": {"ωB97M-V electronic energy": 428.2, "spin–orbit shift": -15.4, "PBE0-D3(BJ) zero-point energy": -4.6, "heating to 298 K": 2.0}, "PBE0-D3(BJ)_entropy_at_298_K_J_per_mol_K": 131, "ωB97M-V_Gibbs_energy_at_1_bar_kJ_per_mol": {"298 K": 371, "500 K": 344, "700 K": 318}, "D3(BJ)_dispersion's_part_of_PBE0's_value_kJ_per_mol": 5.4}, "the_broken_bond_in_PBE0-D3(BJ)": {"ligand": "Br", "distances_Å": {"Al–Br": 2.22}, "bond_order": 1.04, "relaxed_force_constant_N_per_m": 234, "ligand's_intrinsic_charge_e": -0.28, "ligand's_Bader_charge_e": -0.77, "electronic_energy_to_part_the_unrelaxed_fragments_kJ_per_mol": 420, "their_relaxation_afterwards_kJ_per_mol": {"the rest": -2, "the ligand": 0}}, "ceilings_on_the_rate": {"method": "A rough ceiling, as no path was searched: the equilibrium constant, times the rate at which the two products would rejoin if every collision of hard spheres 5 Å across did so, and at most kT/h. A barrier to rejoining, a change of spin or the need to line up makes the real rate lower, perhaps by powers of ten. It's the forward rate alone, in the high-pressure limit, so a small molecule at a reactor's pressure can be far slower, and a surface far faster. The rates aren't checked against measurements, and an error of 10 kJ/mol changes one 8-fold at 300 °C. The methods share their entropies, whose error can be tenfold too, and isn't in the spread.", "200 °C": {"log10_of_the_rate_per_s": {"ωB97M-V": -28.6, "PBE0-D3(BJ)": -27.7, "r²SCAN-D4": -28.1, "ωB97M(2)": -28.9, "CCSD(T)": -29.0}, "spread_across_methods_in_powers_of_ten": 1.4, "in_ωB97M-V": {"set_by": "the products' parting", "ΔH_kJ_per_mol": 410, "log10_of_the_prefactor_of_exp(−ΔH/RT)_per_s": 16.6}}, "300 °C": {"log10_of_the_rate_per_s": {"ωB97M-V": -20.8, "PBE0-D3(BJ)": -20.0, "r²SCAN-D4": -20.3, "ωB97M(2)": -21.0, "CCSD(T)": -21.1}, "spread_across_methods_in_powers_of_ten": 1.1, "in_ωB97M-V": {"set_by": "the products' parting", "ΔH_kJ_per_mol": 410, "log10_of_the_prefactor_of_exp(−ΔH/RT)_per_s": 16.6}}, "400 °C": {"log10_of_the_rate_per_s": {"ωB97M-V": -15.2, "PBE0-D3(BJ)": -14.6, "r²SCAN-D4": -14.9, "ωB97M(2)": -15.4, "CCSD(T)": -15.5}, "spread_across_methods_in_powers_of_ten": 1.0, "in_ωB97M-V": {"set_by": "the products' parting", "ΔH_kJ_per_mol": 409, "log10_of_the_prefactor_of_exp(−ΔH/RT)_per_s": 16.5}}}, "species": [{"species": "AlCl2Br", "name": "bromodichloroaluminium", "formula": "AlBrCl2", "spin": "singlet", "starts_relaxed": {"by the learned potential": 16, "by DFT, until clearly higher": 3}, "in_PBE0-D3(BJ)": {"bonds_to_the_centre": [{"ligand": "Cl", "count": 2, "distances_Å": {"Al–Cl": 2.07}, "bond_order": 0.96, "relaxed_force_constant_N_per_m": 280, "ligand's_intrinsic_charge_e": -0.35}, {"ligand": "Br", "count": 1, "distances_Å": {"Al–Br": 2.22}, "bond_order": 1.04, "relaxed_force_constant_N_per_m": 234, "ligand's_intrinsic_charge_e": -0.28}], "angles_degrees": {"Br–Al–Cl": [120], "Cl–Al–Cl": [120]}, "centre's_charge_e": {"intrinsic": 0.97, "Bader": 2.37}, "dipole_moment_D": 0.25, "highest_filled_level_eV": -8.96, "orbital_gap_eV": 7.39, "zero_point_energy_kJ_per_mol": 11.6, "entropy_at_298_K_J_per_mol_K": 334, "strongest_harmonic_infrared_bands_[cm⁻¹,km/mol]": [[131, 6], [191, 25], [323, 5], [564, 162], [619, 161]], "atoms_Å": "Al 0.000 0.000 0.000; Cl 0.430 1.226 -1.611; Cl 1.456 -0.360 1.427; Br -2.009 -0.923 0.196"}}, {"species": "AlCl2", "name": "aluminium dichloride", "formula": "AlCl2", "spin": "doublet", "⟨S²⟩_in_ωB97M-V": 0.751, "starts_relaxed": {"by the learned potential": 8, "by DFT, until clearly higher": 3}, "in_PBE0-D3(BJ)": {"bonds_to_the_centre": [{"ligand": "Cl", "count": 2, "distances_Å": {"Al–Cl": 2.101}, "bond_order": 1.0, "relaxed_force_constant_N_per_m": 241, "ligand's_intrinsic_charge_e": -0.36}], "angles_degrees": {"Cl–Al–Cl": [119]}, "centre's_charge_e": {"intrinsic": 0.72, "Bader": 1.63}, "centre's_intrinsic_spin_population": 0.83, "dipole_moment_D": 1.49, "highest_filled_level_eV": -6.72, "orbital_gap_eV": 3.38, "zero_point_energy_kJ_per_mol": 7.0, "entropy_at_298_K_J_per_mol_K": 290, "strongest_harmonic_infrared_bands_[cm⁻¹,km/mol]": [[144, 7], [456, 46], [571, 169]], "atoms_Å": "Al 0.000 0.000 0.000; Cl 0.997 0.455 -1.792; Cl 0.917 -1.303 1.369"}}, {"species": "Br", "name": "bromine atom", "formula": "Br", "smiles": "[Br]", "spin": "doublet", "⟨S²⟩_in_ωB97M-V": 0.752}], "run_times": ["search over shapes, conformers and spins, with the learned potential OrbMol-v2, 2 runs (3 to 4 atoms): 9 to 11 s each on 4 vCPUs (AMD EPYC, Intel Xeon).", "PBE0-D3(BJ) relaxations and vibrations, in the DFT code, 3 runs (1 to 4 atoms): 7 to 143 s each on 4 vCPUs (AMD EPYC, Intel Xeon).", "single points in four functionals, with PBE0's charges and bond orders, in the DFT code, 3 runs (1 to 4 atoms): 10 to 37 s each on 4 vCPUs (AMD EPYC, Intel Xeon).", "CCSD(T) in a triple-zeta basis, and MP2 in a quadruple-zeta one, in the DFT code (4 atoms): 16 s on 8 vCPUs (Intel Xeon).", "CCSD(T) in a triple-zeta basis, and MP2 in a quadruple-zeta one, in the DFT code, 2 runs (1 to 3 atoms): 4 to 8 s each on 4 vCPUs (AMD EPYC).", "PBE0-D3(BJ) single points of the two unrelaxed fragments, in the DFT code (3 atoms): 5 s on 4 vCPUs (AMD EPYC)."]}